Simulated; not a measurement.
{"formula": "YScPdGa", "space_group": "Amm2", "property": "relaxed structure and formation energy", "method": {"name": "r²SCAN", "program": "dft", "known_error": "On alloys and other crystals with few anions or none in our tests, it missed measured formation enthalpies by 0.05 eV per atom and volumes by 1.5% on average. Its competing phases and elements may have used any of our builds. Put on one zero, their energies agreed within 0.13 meV per atom in nine of ten, but about one magnetic run in fifty ended in another state."}, "notes": ["A learned potential took the relaxation's first steps, and DFT finished it. No distortion of lower symmetry was looked for, except any that an order of spins or orbitals brings, so the crystal may be unstable against one.", "The hull is built from a list of measured and predicted phases of these elements, in the same method. Most of those were relaxed by a learned potential and then loosely by DFT, which in a few left the potential's cell as it was.", "In our tests the cohesive energies of 22 transition metals missed by 0.4 eV per atom on average, and a compound carries its elements' errors in proportion.", "The states at the Fermi level are averaged over about 0.1 eV.", "Our list of phases has no other structure of this formula, so none was compared."], "values": {"formation_energy_eV_per_atom": -0.772, "energy_above_hull_meV_per_atom": 64, "cohesive_energy_eV_per_atom": 4.54, "band_gap_eV": 0.0, "states_at_fermi_level_per_eV_per_atom": 0.58, "unenhanced_sommerfeld_coefficient_mJ_per_K2_per_mol_of_atoms": 1.37, "density_g_per_cm3": 6.08, "volume_Å3_per_atom": 21.15, "magnetic_order": "none", "dimensions_of_bonding": 3, "is_polar": true, "nearest_neighbours_Å": {"Pd–Ga": 2.74, "Sc–Pd": 2.86, "Y–Pd": 2.94}, "neighbours": {"Y": "4 Pd at 2.94 Å, 3 Ga (1 at 2.97 and 2 at 3.07 Å), 2 Y at 3.55 Å and 6 Sc (4 at 3.68 and 2 at 3.79 Å)", "Sc": "3 Pd (2 at 2.86 and 1 at 3.23 Å), 4 Ga at 2.87 Å, 2 Sc at 3.55 Å and 6 Y (4 at 3.68 and 2 at 3.79 Å)", "Pd": "2 Ga at 2.74 Å, 3 Sc (2 at 2.86 and 1 at 3.23 Å) and 4 Y at 2.94 Å", "Ga": "2 Pd at 2.74 Å, 4 Sc at 2.87 Å and 3 Y (1 at 2.97 and 2 at 3.07 Å)"}, "shortest_distances_of_other_pairs_Å": {"Pd–Pd": 3.55, "Ga–Ga": 3.55}, "lowest_mixture_of_other_formulas": [{"formula": "YGa", "space_group": "Cmcm", "share_of_atoms": 0.5, "formation_energy_eV_per_atom": -0.764, "structure_is_from": "the Materials Project"}, {"formula": "ScPd", "space_group": "Pm-3m", "share_of_atoms": 0.5, "formation_energy_eV_per_atom": -0.908, "structure_is_from": "the Materials Project"}], "energy_above_that_mixture_meV_per_atom": 64}, "structure": {"cell": {"a": 4.36, "b": 3.545, "c": 10.948}, "sites": [["Y", "2a", 0, 0, 0], ["Sc", "2b", 0.5, 0, 0.2828], ["Pd", "2b", 0.5, 0, 0.578], ["Ga", "2a", 0, 0, 0.729]], "relaxed_in": "r²SCAN", "before_relaxation": {"source": "a calculated one from the Alexandria database", "space_group": "Amm2", "cell": {"a": 4.374, "b": 3.579, "c": 10.944}, "sites": [["Y", "2a", 0, 0, 0], ["Sc", "2b", 0.5, 0, 0.2849], ["Pd", "2b", 0.5, 0, 0.5787], ["Ga", "2a", 0, 0, 0.7301]]}}, "notes_on_the_results": {"notes": ["The formation energy is relative to hcp Y (ferromagnetic in r²SCAN, unlike the real metal; the moments lower that metal by about 40 meV per Y atom), hcp Sc (ferromagnetic in r²SCAN, unlike the real metal; the moments lower that metal by about 40 meV per Sc atom), fcc Pd (ferromagnetic in r²SCAN, unlike the real metal; the moments lower that metal by about 10 meV per Pd atom) and α-Ga.", "No lower state came from starting with parallel or opposed spins."]}, "run_times": {"relaxation_and_ground_state": ["The learned potential PET-MAD, first guess at the structure, which DFT may not use (4 atoms): 11 s on 4 vCPUs (AMD EPYC).", "r²SCAN single point, 10 runs: from 6 s (4 atoms, 384 k-points, light settings) to 40 s (8 atoms, 192 k-points, spin-polarised, light settings) on 4 vCPUs (AMD EPYC), summing to 3.4 min.", "r²SCAN relaxation (4 atoms, 480 k-points, 6 steps): 24 s on 4 vCPUs (AMD EPYC).", "r²SCAN relaxation (4 atoms, 2,700 k-points, 6 steps): 25 s on 16 vCPUs (AMD EPYC).", "r²SCAN single point with band energies (4 atoms, 540 k-points, bands at 446 k-points): 19 s on 4 vCPUs (AMD EPYC).", "Together these used 24 vCPU-minutes."]}}